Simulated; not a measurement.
{"material": "amorphous Ti₇₄Nb₂₁Ge₅ oxide", "family": "optical oxide films and glasses", "design": {"base": "Ti", "second": "Nb", "second_percent": 21, "third": "Ge", "third_percent": 5, "fourth": null, "fourth_percent": 0}, "nominal_atomic_percent": {"Ge": 1.61, "Nb": 6.76, "O": 67.79, "Ti": 23.83}, "method": "One cell of this glass, which learned potentials quenched from the melt and DFT then relaxed. One cell's values scatter about the glass's. Springs kept the hot anions from pairing. So fast a quench leaves more disorder than a real glass has, and the composition may really crystallise or unmix. VASP then calculated the cells in r²SCAN+rVV10 at one k-point, without spin. A cell counts as relaxed if no force is over 0.15 eV/Å. A learned potential proposes how the ions follow a strain or a field, and directions in which it slides are pinned. That can leave one cell's modulus a fifth too high. The moduli are Voigt's averages, an upper bound. Neighbours are counted within 1.32 times the cation's usual distance to its three nearest anions, and their means are over the cations. The mean bond length averages each kind of bond's median. The formation energy is from the elements' crystals and molecules, whose runs had their own cutoff and k-meshes, with no correction. The electrons' responses are plain r²SCAN's. The spectrum is of independent electrons on a finer mesh, with the empty bands raised by HSE06's shift. Tauc's line is fitted where α is 30,000 to 200,000 per cm, and no gap is given where it ends well below the cells' lowest transitions. The index is at 633 nm, from ε∞ in a finite field, with that spectrum's dispersion.", "check_against_measurements": {"summary": "Against measurements on dense films and bulk glasses of oxides and oxynitrides, this method's mean error, and its root-mean-square error in a change, were: density 1% low and 5% (45 cases); Young's modulus 18% low and 21% (29 cases); index 1% high and 3% (34 cases); dielectric constant κ 3% low and 37% (76 cases); Tauc gap 13% low and 23% (31 cases, and 1 with no value). Over amorphous materials of all sorts, they were 1% high and 2% for 50 bond lengths, and 1% high and 13% for 53 coordination numbers. No formation energy or thermal conductivity was compared.", "properties": {"density": {"bar": "met", "least_change_taken_as_resolved": "12%"}, "Young's modulus": {"bar": "missed, with an error in a change of 21% (23% among films), against a bar of 11% and 64% for predicting no change", "least_change_taken_as_resolved": "26%"}, "refractive index": {"bar": "missed, with an error in a change of 4.1% among films, against a bar of 3.5% and 19% for predicting no change", "least_change_taken_as_resolved": "7%"}, "dielectric constant κ": {"bar": "missed, with an error in a change of 37% (45% among films), against a bar of 15% and 90% for predicting no change", "least_change_taken_as_resolved": "57%"}, "Tauc gap": {"bar": "missed, with an error in a change of 23%, against a bar of 9% and 39% for predicting no change", "least_change_taken_as_resolved": "26%"}, "mean bond length": {"bar": "missed, with an error in a change of 2.7% among films, against a bar of 2% and 22% for predicting no change", "least_change_taken_as_resolved": "4%"}, "mean coordination number": {"bar": "missed, with an error in a change of 13% (15% among films), against a bar of 10% and 69% for predicting no change", "least_change_taken_as_resolved": "17%"}}}, "atoms_in_the_cell": {"Ge": 2, "Nb": 6, "O": 67, "Ti": 24}, "density_g_per_cm3": 4.097, "mean_coordination": 5.469, "mean_bond_length_angstrom": 1.927, "formation_energy_ev_per_atom": -3.091, "failures": ["It gave no elastic constants. They came out unstable, which this method's noise can cause."], "structure_from_the_learned_potential": {"cubic_cell_side_angstrom": 10.556, "positions_angstrom": {"Ge": [[8.662, 8.749, 6.296], [2.974, 7.716, 6.724]], "Nb": [[8.869, 3.994, 8.695], [7.633, 8.363, 2.826], [4.106, 8.251, 3.608], [0.684, 8.795, 4.354], [6.175, 0.089, 5.28], [3.042, 6.534, 0.434]], "O": [[1.272, 3.533, 2.668], [9.868, 1.848, 3.954], [5.965, 6.693, 9.172], [8.419, 0.166, 9.239], [7.376, 8.934, 5.103], [1.948, 9.037, 6.023], [10.025, 7.716, 5.762], [0.271, 0.503, 9.511], [9.721, 8.323, 10.238], [4.536, 8.454, 7.234], [3.793, 4.305, 6.842], [8.541, 9.71, 1.652], [4.96, 6.015, 0.81], [6.55, 0.019, 7.059], [7.05, 4.316, 8.232], [2.701, 7.754, 8.557], [2.026, 2.564, 5.284], [0.995, 4.312, 7.228], [8.404, 2.855, 10.071], [4.396, 10.04, 2.094], [2.941, 10.406, 7.974], [5.621, 1.906, 8.657], [1.13, 6.402, 0.667], [9.212, 2.498, 7.583], [8.973, 5.226, 6.942], [6.83, 10.277, 3.159], [6.344, 0.729, 0.45], [3.267, 8.404, 0.345], [7.969, 8.15, 7.756], [4.135, 1.248, 6.26], [2.128, 1.215, 2.323], [5.598, 9.364, 9.257], [8.542, 5.773, 9.915], [9.517, 10.225, 6.591], [0.736, 9.782, 1.169], [4.423, 2.492, 1.472], [7.288, 2.245, 2.531], [1.669, 2.669, 10.362], [3.057, 4.624, 1.522], [1.918, 6.34, 6.3], [6.008, 3.285, 6.074], [1.296, 0.261, 4.65], [2.933, 2.567, 8.345], [7.888, 4.325, 4.715], [1.015, 1.16, 7.309], [3.8, 7.271, 5.087], [8.541, 6.903, 3.58], [3.087, 6.841, 2.42], [2.935, 5.257, 9.503], [7.423, 7.425, 1.171], [2.336, 9.138, 3.202], [6.776, 4.335, 0.911], [9.403, 1.471, 1.48], [9.635, 9.57, 3.79], [5.262, 1.555, 3.969], [5.543, 4.269, 3.383], [6.297, 6.409, 6.449], [0.238, 5.048, 4.643], [9.288, 4.454, 2.144], [7.621, 1.353, 4.844], [2.924, 4.97, 4.204], [3.047, 0.208, 10.358], [4.625, 9.666, 4.771], [0.806, 7.175, 3.509], [0.058, 4.534, 9.522], [0.169, 6.85, 8.28], [5.844, 7.776, 3.093]], "Ti": [[7.117, 4.857, 6.475], [6.537, 0.415, 9.209], [4.636, 2.604, 7.316], [2.314, 0.544, 6.193], [9.192, 5.195, 3.789], [1.805, 4.044, 8.914], [1.061, 1.973, 3.821], [9.687, 10.024, 0.237], [2.015, 1.08, 9.099], [1.791, 5.477, 3.032], [9.729, 0.807, 7.954], [2.36, 4.365, 5.866], [2.445, 10.029, 1.512], [10.237, 6.595, 9.994], [8.631, 0.751, 3.068], [6.49, 2.881, 4.293], [2.497, 2.811, 1.408], [0.083, 6.067, 6.685], [5.069, 4.289, 1.716], [6.813, 6.102, 0.127], [3.739, 9.192, 9.124], [6.182, 7.736, 7.782], [8.416, 3.067, 1.313], [5.524, 0.841, 2.065]]}}, "structure_relaxed_by_dft": {"cubic_cell_side_angstrom": 10.582, "positions_angstrom": {"Ge": [[8.708, 8.783, 6.314], [2.971, 7.719, 6.775]], "Nb": [[8.886, 4.028, 8.743], [7.659, 8.37, 2.826], [4.12, 8.266, 3.612], [0.709, 8.808, 4.363], [6.216, 0.056, 5.272], [3.092, 6.561, 0.286]], "O": [[1.299, 3.555, 2.674], [9.909, 1.829, 3.92], [5.992, 6.778, 9.19], [8.453, 0.179, 9.259], [7.437, 8.951, 5.09], [1.947, 9.052, 6.072], [10.074, 7.752, 5.782], [0.278, 0.484, 9.524], [9.767, 8.349, 10.271], [4.516, 8.479, 7.295], [3.793, 4.291, 6.809], [8.581, 9.695, 1.659], [4.976, 6.016, 0.762], [6.542, 10.535, 7.057], [7.034, 4.338, 8.285], [2.741, 7.715, 8.678], [2.021, 2.601, 5.264], [0.99, 4.301, 7.249], [8.392, 2.876, 10.103], [4.412, 10.072, 2.132], [2.922, 10.406, 8.022], [5.643, 1.894, 8.66], [1.205, 6.418, 0.638], [9.238, 2.522, 7.635], [8.958, 5.241, 7.008], [6.863, 10.301, 3.149], [6.358, 0.751, 0.468], [3.31, 8.454, 0.366], [8.011, 8.165, 7.768], [4.102, 1.255, 6.288], [2.15, 1.217, 2.329], [5.613, 9.426, 9.295], [8.576, 5.793, 9.938], [9.533, 10.28, 6.597], [0.751, 9.83, 1.165], [4.427, 2.5, 1.49], [7.31, 2.244, 2.554], [1.659, 2.657, 10.395], [3.082, 4.657, 1.44], [1.905, 6.353, 6.361], [6.018, 3.277, 6.1], [1.317, 0.255, 4.67], [2.947, 2.559, 8.382], [7.853, 4.361, 4.744], [1.026, 1.179, 7.33], [3.774, 7.308, 5.102], [8.582, 6.919, 3.582], [3.17, 6.876, 2.361], [2.963, 5.245, 9.433], [7.435, 7.425, 1.172], [2.339, 9.15, 3.212], [6.8, 4.358, 0.92], [9.387, 1.439, 1.445], [9.704, 9.59, 3.795], [5.273, 1.554, 3.991], [5.525, 4.251, 3.376], [6.293, 6.436, 6.498], [0.086, 5.081, 4.835], [9.32, 4.421, 2.179], [7.634, 1.362, 4.87], [2.833, 5.052, 4.206], [3.073, 0.223, 10.394], [4.642, 9.684, 4.789], [0.821, 7.152, 3.507], [0.054, 4.522, 9.573], [0.146, 6.831, 8.301], [5.869, 7.806, 3.108]], "Ti": [[7.102, 4.871, 6.532], [6.568, 0.442, 9.265], [4.627, 2.609, 7.335], [2.319, 0.513, 6.23], [9.181, 5.196, 3.822], [1.789, 4.035, 8.92], [1.092, 1.966, 3.817], [9.716, 10.053, 0.237], [2.017, 1.075, 9.138], [1.866, 5.593, 2.902], [9.764, 0.826, 7.973], [2.34, 4.38, 5.862], [2.468, 10.043, 1.512], [10.279, 6.623, 10.003], [8.663, 0.749, 3.061], [6.495, 2.896, 4.32], [2.483, 2.835, 1.41], [0.052, 6.05, 6.648], [5.082, 4.289, 1.693], [6.834, 6.121, 0.106], [3.767, 9.224, 9.176], [6.208, 7.801, 7.787], [8.426, 3.072, 1.323], [5.534, 0.859, 2.098]]}}, "run_times": ["melt and quench on the learned potential PET-MAD-S 1.6 (with VASP's single points, to correct its pressure), 6 runs (99 to 103 atoms): 8,318 to 8,759 s each on 4 vCPUs (AMD EPYC).", "r²SCAN+rVV10 relaxation in VASP, 6 runs (99 to 103 atoms): 784 to 20,017 s each on 16 vCPUs (AMD EPYC, Intel Xeon).", "r²SCAN response to a field in VASP, 4 runs (99 to 103 atoms): 2,092 to 3,608 s each on 16 vCPUs (AMD EPYC, Intel Xeon).", "r²SCAN+rVV10 force constants in VASP, 4 runs (99 to 103 atoms): 1,307 to 2,406 s each on 16 vCPUs (AMD EPYC, Intel Xeon).", "r²SCAN+rVV10 elastic constants in VASP, 5 runs (99 to 103 atoms): 1,343 to 5,950 s each on 16 vCPUs (AMD EPYC, Intel Xeon).", "HSE06 levels in VASP, 4 runs (99 to 103 atoms): 274 to 355 s each on 16 vCPUs (AMD EPYC, Intel Xeon).", "r²SCAN optical spectrum in VASP, 4 runs (99 to 103 atoms): 735 to 1,217 s each on 16 vCPUs (AMD EPYC, Intel Xeon).", "r²SCAN+rVV10 elastic constants in VASP, with no result: 7,487 s on 16 vCPUs (AMD EPYC)."]}